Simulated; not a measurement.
{"formula": "RbGdCl4", "space_group": "P2/c", "property": "band gap", "method": {"name": "HSE06, without phonons or spin–orbit coupling", "program": "dft", "known_error": "In our tests on 19 halides to which it gave over 6 eV, HSE06 was 2 eV narrower than the measured gap on average."}, "notes": ["HSE06's band edges were sought on its k-mesh, at points where the ground state's bands lie at or near their edges, and where its own levels pointed to a narrower gap. So a place that symmetry doesn't fix is usually taken from those bands, and is only rough.", "HSE06 with spin–orbit coupling isn't set up here for magnets.", "Coordinates of k are in the reciprocal axes of the conventional cell.", "The remaining notes are on the crystal's structure and ground state.", "r²SCAN+rVV10 can choose the wrong magnetic order, or give one to a crystal that really has none."], "caution": "The crystal's structure or ground state is in some doubt; see the notes after the results.", "structure": {"cell": {"a": 7.359, "b": 7.266, "c": 7.193, "beta": 99.08}, "sites": [["Rb", "2e", 0, 0.2315, 0.25], ["Gd", "2f", 0.5, 0.6746, 0.25], ["Cl", "4g", 0.2689, 0.0797, 0.6094], ["Cl", "4g", 0.282, 0.4331, 0.0022]], "relaxed_in": "r²SCAN+rVV10", "starting_structure": "a calculated one, made by putting other elements into a structure from the Materials Project or the Crystallography Open Database and relaxing it with the learned potential PET-OMat"}, "values": {"band_gap_eV": 6.1, "gap_type": "indirect", "valence_top_at": "Γ", "conduction_bottom_at": "near k = (0, 0.25, 0.5)", "least_direct_gap_eV": 6.16, "least_direct_gap_at": "Γ", "band_gap_with_spin_orbit_eV": null}, "ground_state": {"method": "r²SCAN+rVV10", "program": "dft", "energy_above_hull_meV_per_atom": 63, "band_gap_eV": 3.89, "magnetic_order": "antiferromagnetic", "kind_of_order_is_decided_in_this_method": false}, "notes_on_the_results": {"notes": ["The remaining notes are on the crystal's structure and ground state.", "The crystal's relaxation moved far from the starting structure.", "Another structure of this formula, one built by analogy with a form of NaGdCl₄, in space group P-1, lies 46 meV per atom below the crystal.", "The magnetic order is undecided, since the lowest states are too close to rank with confidence."]}, "run_times": {"this_property": ["HSE06 single point with band energies (12 atoms, 16 k-points, bands at 4 k-points, spin-polarised): 20 s on 16 vCPUs (AMD EPYC 9R45)."]}}